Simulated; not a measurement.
{"series": "Single H atoms in oxygen vacancies in amorphous In–Zn oxide (In:Zn = 1:3)", "what_changes": "the site, named by the metals about the O that was taken out", "about": "These values are gathered from the members' own records, and the series may have further members that aren't given here. A pair of members is compared in the methods that have both. The methods disagree on it if two put it in opposite orders, each by more than any stated margin, and it's otherwise too close to tell if one is within that margin. Signs are counted likewise. A percentage is null where the mean size is within the margin. Agreement between methods doesn't show that they're right.", "quantities": [{"quantity": "the level (+1/−1) from the conduction edge, in eV", "methods_and_checks": ["Plane-wave PAW DFT, in periodic amorphous cells of about 72 metal atoms that a learned potential quenched and r²SCAN relaxed. r²SCAN found the structures, and the hybrids are single points there. DD-PBE0 has 1/ε∞ of exact exchange, and HISS is a double range-separated hybrid. \"HSE06, relaxed\" is no single point, but has each structure converged again in HSE06. At each charge DFT relaxed starting structures about the site, and for a full shell that stayed there a learned potential proposed more. The lowest form at the site was taken, which needn't be the lowest in the cell. Where hops were searched, it then settled, step by step, into any lower minimum that it reaches with its electrons kept, either over less than 0.2 eV or, if that minimum is no hop away, by a way no higher than its lowest hop. Values are for the settled form unless they say otherwise. Only forms with the H on metal were searched, and a hydroxyl beside trapped electrons may lie lower. Further electrons count as the defect's if a metal within 4.2 Å of the H has a good share of them, so their trap may be a new bond beside it. Some starts at −1 moved metals or an O by 1 to 3 Å to make room for one, and how fast such a form arises is unknown. The learned potential followed up only the first round of those starts, and only where that gave a new or lower form. A formation energy has the Fermi level at the conduction edge, counts O from ½O₂ and H from ½H₂ at rest, and has Kumagai and Oba's correction for a charge's images. A level (q/q′) is the Fermi level at which those charges tie. Levels are counted from the same method's conduction edge in the perfect cell, with its atoms at rest, so a negative one is in the gap and a positive one in the band. A site that has no such form, as one that traps nothing, has no value. From each method's conduction edge, 29 levels lay on average 0.57 eV higher in r²SCAN than in the RPA with G₀W₀'s edge, and 0.40 higher in HSE06 (19 and 14% of G₀W₀'s gap). DD-PBE0's and HISS's differed from the RPA's by 2 and 5% of it (root mean squares), though their gaps are 17% wider. In a larger sample r²SCAN's offset from the RPA was about 60% greater in Ga₂O₃ than in In-rich films, and HSE06's 35% (from seven and eight levels), so both probably understate a fall in levels with Ga. Shallow forms may ionise in a larger cell, and are commonest in films with little Ga. We found no measured thermodynamic level or formation energy of this defect in an amorphous film, so those and their trends with composition are unchecked. In crystalline ZnO, r²SCAN makes H on an O site a shallow donor, as is observed. Five of hydrogen's harmonic wavenumbers in crystalline ZnO and In₂O₃ were 5.3% from measured ones in r²SCAN (root mean square, with the stretches' anharmonicity taken out), which just misses our bar of 5%. This defect's two were 8% low and 5% high. HSE06's gap of amorphous InGaZnO₄ is 21% under measured ones, and DD-PBE0's and HISS's are 8 to 9% over."], "members": [{"member": "cell 1, site 129 (In3Zn)", "note": "Its trapped form is shallow in r²SCAN.", "r²SCAN": 1.18, "HSE06": 0.99, "DD-PBE0": 0.69, "HISS": 0.74, "HSE06, relaxed": 0.96}, {"member": "cell 1, site 89 (InZn3)", "note": "Its trapped form is shallow in r²SCAN.", "r²SCAN": 0.81, "HSE06": 0.62, "DD-PBE0": 0.31, "HISS": 0.31, "HSE06, relaxed": 0.6}, {"member": "cell 1, site 94 (In2Zn)", "note": "Its trapped form is shallow in r²SCAN.", "r²SCAN": 1.5, "HSE06": 1.35, "DD-PBE0": 1.05, "HISS": 1.2, "HSE06, relaxed": 1.31}, {"member": "cell 2, site 113 (In2Zn2)", "note": "Its trapped form is shallow in r²SCAN.", "r²SCAN": 1.34, "HSE06": 1.21, "HISS": 0.99, "HSE06, relaxed": 1.2}, {"member": "cell 2, site 130 (InZn3)", "note": "Its trapped form is shallow in r²SCAN.", "DD-PBE0": 0.67, "HISS": 0.68, "HSE06, relaxed": 0.94}, {"member": "cell 2, site 141 (InZn3)", "note": "Its trapped form is shallow in r²SCAN.", "r²SCAN": 1.02, "HSE06": 0.82, "DD-PBE0": 0.52, "HISS": 0.49, "HSE06, relaxed": 0.8}, {"member": "cell 3, site 128 (InZn3)", "note": "Its trapped form is shallow in r²SCAN.", "r²SCAN": 1.02, "HSE06": 0.84, "DD-PBE0": 0.53, "HISS": 0.53}, {"member": "cell 3, site 134 (InZn3)", "note": "Its trapped form is shallow in r²SCAN.", "r²SCAN": 0.8, "HSE06": 0.6, "DD-PBE0": 0.29, "HISS": 0.36}, {"member": "cell 3, site 77 (In2Zn2)", "note": "Its trapped form is shallow in r²SCAN.", "r²SCAN": 1.45, "HSE06": 1.24, "DD-PBE0": 0.93, "HISS": 1.0, "HSE06, relaxed": 1.2}, {"member": "cell 4, site 100 (InZn3)", "note": "Its trapped form is shallow in r²SCAN.", "r²SCAN": 1.12, "HSE06": 0.94, "DD-PBE0": 0.64, "HISS": 0.69}, {"member": "cell 4, site 120 (In2Zn2)", "note": "Its trapped form is shallow in r²SCAN.", "r²SCAN": 1.18, "HSE06": 1.04, "DD-PBE0": 0.73, "HISS": 0.8, "HSE06, relaxed": 1.02}, {"member": "cell 4, site 144 (Zn4)", "note": "Its trapped form is shallow in r²SCAN.", "r²SCAN": 1.12, "DD-PBE0": 0.61, "HISS": 0.6, "HSE06, relaxed": 0.89}, {"member": "cell 5, site 112 (InZn3)", "note": "Its trapped form is shallow in r²SCAN.", "r²SCAN": 1.11, "HSE06": 0.88, "DD-PBE0": 0.57, "HISS": 0.58, "HSE06, relaxed": 0.86}, {"member": "cell 5, site 138 (In3Zn)", "note": "Its trapped form is shallow in r²SCAN.", "r²SCAN": 1.04, "DD-PBE0": 0.6, "HISS": 0.69, "HSE06, relaxed": 0.88}, {"member": "cell 5, site 72 (Zn4)", "note": "Its trapped form is shallow in r²SCAN.", "r²SCAN": 1.06, "DD-PBE0": 0.53, "HISS": 0.48, "HSE06, relaxed": 0.83}, {"member": "cell 6, site 104 (Zn4)", "note": "Its defect led to a lower form of the cell. Its trapped form is shallow in r²SCAN.", "r²SCAN": 0.86, "HSE06": 0.73, "DD-PBE0": 0.42, "HISS": 0.47, "HSE06, relaxed": 0.7}, {"member": "cell 6, site 146 (InZn3)", "note": "Its trapped form is shallow in r²SCAN.", "HSE06": 0.73, "DD-PBE0": 0.42, "HISS": 0.49, "HSE06, relaxed": 0.7}, {"member": "cell 6, site 74 (In2Zn2)", "note": "Its trapped form is shallow in r²SCAN.", "r²SCAN": 1.04, "DD-PBE0": 0.54, "HISS": 0.53, "HSE06, relaxed": 0.82}, {"member": "cell 7, site 129 (InZn3)", "note": "Its trapped form is shallow in r²SCAN.", "r²SCAN": 1.62, "HSE06": 1.4, "HISS": 1.06, "HSE06, relaxed": 1.36}, {"member": "cell 7, site 131 (InZn3)", "note": "Its trapped form is shallow in r²SCAN.", "r²SCAN": 1.3, "DD-PBE0": 0.86, "HISS": 0.98, "HSE06, relaxed": 1.12}, {"member": "cell 7, site 83 (InZn3)", "note": "Its trapped form is shallow in r²SCAN.", "r²SCAN": 1.31, "DD-PBE0": 0.84, "HISS": 0.94, "HSE06, relaxed": 1.11}]}, {"quantity": "the level (+1/−1) from the conduction edge once each charge has made the most downhill of its lowest few hops, if any, in eV", "methods_and_checks": ["Plane-wave PAW DFT, in periodic amorphous cells of about 72 metal atoms that a learned potential quenched and r²SCAN relaxed. r²SCAN found the structures, and the hybrids are single points there. DD-PBE0 has 1/ε∞ of exact exchange, and HISS is a double range-separated hybrid. \"HSE06, relaxed\" is no single point, but has each structure converged again in HSE06. At each charge DFT relaxed starting structures about the site, and for a full shell that stayed there a learned potential proposed more. The lowest form at the site was taken, which needn't be the lowest in the cell. Where hops were searched, it then settled, step by step, into any lower minimum that it reaches with its electrons kept, either over less than 0.2 eV or, if that minimum is no hop away, by a way no higher than its lowest hop. Values are for the settled form unless they say otherwise. Only forms with the H on metal were searched, and a hydroxyl beside trapped electrons may lie lower. Further electrons count as the defect's if a metal within 4.2 Å of the H has a good share of them, so their trap may be a new bond beside it. Some starts at −1 moved metals or an O by 1 to 3 Å to make room for one, and how fast such a form arises is unknown. The learned potential followed up only the first round of those starts, and only where that gave a new or lower form. A formation energy has the Fermi level at the conduction edge, counts O from ½O₂ and H from ½H₂ at rest, and has Kumagai and Oba's correction for a charge's images. A level (q/q′) is the Fermi level at which those charges tie. Levels are counted from the same method's conduction edge in the perfect cell, with its atoms at rest, so a negative one is in the gap and a positive one in the band. A site that has no such form, as one that traps nothing, has no value. From each method's conduction edge, 29 levels lay on average 0.57 eV higher in r²SCAN than in the RPA with G₀W₀'s edge, and 0.40 higher in HSE06 (19 and 14% of G₀W₀'s gap). DD-PBE0's and HISS's differed from the RPA's by 2 and 5% of it (root mean squares), though their gaps are 17% wider. In a larger sample r²SCAN's offset from the RPA was about 60% greater in Ga₂O₃ than in In-rich films, and HSE06's 35% (from seven and eight levels), so both probably understate a fall in levels with Ga. Shallow forms may ionise in a larger cell, and are commonest in films with little Ga. We found no measured thermodynamic level or formation energy of this defect in an amorphous film, so those and their trends with composition are unchecked. In crystalline ZnO, r²SCAN makes H on an O site a shallow donor, as is observed. Five of hydrogen's harmonic wavenumbers in crystalline ZnO and In₂O₃ were 5.3% from measured ones in r²SCAN (root mean square, with the stretches' anharmonicity taken out), which just misses our bar of 5%. This defect's two were 8% low and 5% high. HSE06's gap of amorphous InGaZnO₄ is 21% under measured ones, and DD-PBE0's and HISS's are 8 to 9% over."], "members": [{"member": "cell 1, site 129 (In3Zn)", "note": "Its trapped form is shallow in r²SCAN.", "r²SCAN": 1.18, "HSE06": 0.99, "DD-PBE0": 0.69, "HISS": 0.74, "HSE06, relaxed": 0.96}, {"member": "cell 1, site 89 (InZn3)", "note": "Its trapped form is shallow in r²SCAN.", "r²SCAN": 0.81, "HSE06": 0.62, "DD-PBE0": 0.31, "HISS": 0.31, "HSE06, relaxed": 0.6}, {"member": "cell 1, site 94 (In2Zn)", "note": "Its trapped form is shallow in r²SCAN.", "r²SCAN": 1.5, "HSE06": 1.35, "DD-PBE0": 1.05, "HISS": 1.2, "HSE06, relaxed": 1.31}, {"member": "cell 2, site 113 (In2Zn2)", "note": "Its trapped form is shallow in r²SCAN.", "r²SCAN": 1.34, "HSE06": 1.21, "HISS": 0.99, "HSE06, relaxed": 1.2}, {"member": "cell 2, site 130 (InZn3)", "note": "Its trapped form is shallow in r²SCAN.", "r²SCAN": 1.32, "HSE06": 1.18, "DD-PBE0": 0.87}, {"member": "cell 2, site 141 (InZn3)", "note": "Its trapped form is shallow in r²SCAN.", "r²SCAN": 1.02, "HSE06": 0.82, "DD-PBE0": 0.52, "HISS": 0.49, "HSE06, relaxed": 0.8}, {"member": "cell 3, site 128 (InZn3)", "note": "Its trapped form is shallow in r²SCAN.", "r²SCAN": 1.13, "DD-PBE0": 0.66, "HISS": 0.59, "HSE06, relaxed": 0.94}, {"member": "cell 3, site 134 (InZn3)", "note": "Its trapped form is shallow in r²SCAN.", "HSE06": 0.84, "DD-PBE0": 0.53, "HISS": 0.55}, {"member": "cell 3, site 77 (In2Zn2)", "note": "Its trapped form is shallow in r²SCAN.", "r²SCAN": 1.45, "HSE06": 1.24, "DD-PBE0": 0.93, "HISS": 1.0, "HSE06, relaxed": 1.2}, {"member": "cell 4, site 100 (InZn3)", "note": "Its trapped form is shallow in r²SCAN.", "r²SCAN": 1.12, "HSE06": 0.94, "DD-PBE0": 0.64, "HISS": 0.69}, {"member": "cell 4, site 120 (In2Zn2)", "note": "Its trapped form is shallow in r²SCAN.", "r²SCAN": 1.18, "HSE06": 1.04, "DD-PBE0": 0.73, "HISS": 0.8, "HSE06, relaxed": 1.02}, {"member": "cell 4, site 144 (Zn4)", "note": "Its trapped form is shallow in r²SCAN.", "r²SCAN": 1.27, "HSE06": 1.12, "DD-PBE0": 0.8, "HISS": 0.73}, {"member": "cell 5, site 112 (InZn3)", "note": "Its trapped form is shallow in r²SCAN.", "r²SCAN": 1.34, "HSE06": 1.04, "DD-PBE0": 0.74, "HISS": 0.71, "HSE06, relaxed": 1.01}, {"member": "cell 5, site 138 (In3Zn)", "note": "Its trapped form is shallow in r²SCAN.", "r²SCAN": 1.17, "HSE06": 1.06, "DD-PBE0": 0.75, "HISS": 0.79, "HSE06, relaxed": 1.03}, {"member": "cell 5, site 72 (Zn4)", "note": "Its trapped form is shallow in r²SCAN.", "r²SCAN": 1.06, "DD-PBE0": 0.53, "HISS": 0.48, "HSE06, relaxed": 0.83}, {"member": "cell 6, site 104 (Zn4)", "note": "Its defect led to a lower form of the cell. Its trapped form is shallow in r²SCAN.", "r²SCAN": 1.19, "HSE06": 1.11, "DD-PBE0": 0.8, "HISS": 0.77, "HSE06, relaxed": 1.08}, {"member": "cell 6, site 146 (InZn3)", "note": "Its trapped form is shallow in r²SCAN.", "HSE06": 0.73, "DD-PBE0": 0.42, "HISS": 0.49, "HSE06, relaxed": 0.7}, {"member": "cell 6, site 74 (In2Zn2)", "note": "Its trapped form is shallow in r²SCAN.", "r²SCAN": 1.04, "DD-PBE0": 0.54, "HISS": 0.53, "HSE06, relaxed": 0.82}, {"member": "cell 7, site 129 (InZn3)", "note": "Its trapped form is shallow in r²SCAN.", "r²SCAN": 1.78, "HSE06": 1.59, "DD-PBE0": 1.28, "HISS": 1.19, "HSE06, relaxed": 1.56}, {"member": "cell 7, site 131 (InZn3)", "note": "Its trapped form is shallow in r²SCAN.", "r²SCAN": 1.3, "DD-PBE0": 0.86, "HISS": 0.98, "HSE06, relaxed": 1.12}, {"member": "cell 7, site 83 (InZn3)", "note": "Its trapped form is shallow in r²SCAN.", "r²SCAN": 1.31, "DD-PBE0": 0.84, "HISS": 0.94, "HSE06, relaxed": 1.11}]}, {"quantity": "the formation energy at charge +1, in eV", "methods_and_checks": ["Plane-wave PAW DFT, in periodic amorphous cells of about 72 metal atoms that a learned potential quenched and r²SCAN relaxed. r²SCAN found the structures, and the hybrids are single points there. DD-PBE0 has 1/ε∞ of exact exchange, and HISS is a double range-separated hybrid. \"HSE06, relaxed\" is no single point, but has each structure converged again in HSE06. At each charge DFT relaxed starting structures about the site, and for a full shell that stayed there a learned potential proposed more. The lowest form at the site was taken, which needn't be the lowest in the cell. Where hops were searched, it then settled, step by step, into any lower minimum that it reaches with its electrons kept, either over less than 0.2 eV or, if that minimum is no hop away, by a way no higher than its lowest hop. Values are for the settled form unless they say otherwise. Only forms with the H on metal were searched, and a hydroxyl beside trapped electrons may lie lower. Further electrons count as the defect's if a metal within 4.2 Å of the H has a good share of them, so their trap may be a new bond beside it. Some starts at −1 moved metals or an O by 1 to 3 Å to make room for one, and how fast such a form arises is unknown. The learned potential followed up only the first round of those starts, and only where that gave a new or lower form. A formation energy has the Fermi level at the conduction edge, counts O from ½O₂ and H from ½H₂ at rest, and has Kumagai and Oba's correction for a charge's images. A level (q/q′) is the Fermi level at which those charges tie. Levels are counted from the same method's conduction edge in the perfect cell, with its atoms at rest, so a negative one is in the gap and a positive one in the band. A site that has no such form, as one that traps nothing, has no value. From each method's conduction edge, 29 levels lay on average 0.57 eV higher in r²SCAN than in the RPA with G₀W₀'s edge, and 0.40 higher in HSE06 (19 and 14% of G₀W₀'s gap). DD-PBE0's and HISS's differed from the RPA's by 2 and 5% of it (root mean squares), though their gaps are 17% wider. In a larger sample r²SCAN's offset from the RPA was about 60% greater in Ga₂O₃ than in In-rich films, and HSE06's 35% (from seven and eight levels), so both probably understate a fall in levels with Ga. Shallow forms may ionise in a larger cell, and are commonest in films with little Ga. We found no measured thermodynamic level or formation energy of this defect in an amorphous film, so those and their trends with composition are unchecked. In crystalline ZnO, r²SCAN makes H on an O site a shallow donor, as is observed. Five of hydrogen's harmonic wavenumbers in crystalline ZnO and In₂O₃ were 5.3% from measured ones in r²SCAN (root mean square, with the stretches' anharmonicity taken out), which just misses our bar of 5%. This defect's two were 8% low and 5% high. HSE06's gap of amorphous InGaZnO₄ is 21% under measured ones, and DD-PBE0's and HISS's are 8 to 9% over."], "members": [{"member": "cell 1, site 129 (In3Zn)", "r²SCAN": 2.59, "HSE06": 2.57, "DD-PBE0": 2.89, "HISS": 3.16, "HSE06, relaxed": 2.59}, {"member": "cell 1, site 89 (InZn3)", "r²SCAN": 2.87, "HSE06": 2.93, "DD-PBE0": 3.25, "HISS": 3.62, "HSE06, relaxed": 2.97}, {"member": "cell 1, site 94 (In2Zn)", "r²SCAN": 2.31, "HSE06": 2.45, "DD-PBE0": 2.76, "HISS": 3.11, "HSE06, relaxed": 2.48}, {"member": "cell 2, site 113 (In2Zn2)", "r²SCAN": 2.6, "HSE06": 2.61, "DD-PBE0": 2.93, "HISS": 3.26, "HSE06, relaxed": 2.61}, {"member": "cell 2, site 130 (InZn3)", "r²SCAN": 2.8, "HSE06": 2.76, "DD-PBE0": 3.08, "HISS": 3.36, "HSE06, relaxed": 2.79}, {"member": "cell 2, site 141 (InZn3)", "r²SCAN": 3.47, "HSE06": 3.53, "DD-PBE0": 3.86, "HISS": 4.22, "HSE06, relaxed": 3.54}, {"member": "cell 3, site 128 (InZn3)", "r²SCAN": 3.21, "HSE06": 3.29, "DD-PBE0": 3.61, "HISS": 3.96}, {"member": "cell 3, site 134 (InZn3)", "r²SCAN": 3.07, "HSE06": 3.09, "DD-PBE0": 3.41, "HISS": 3.67, "HSE06, relaxed": 3.12}, {"member": "cell 3, site 77 (In2Zn2)", "r²SCAN": 2.42, "HSE06": 2.41, "DD-PBE0": 2.73, "HISS": 2.92, "HSE06, relaxed": 2.44}, {"member": "cell 4, site 100 (InZn3)", "r²SCAN": 2.96, "HSE06": 2.97, "DD-PBE0": 3.28, "HISS": 3.51, "HSE06, relaxed": 2.98}, {"member": "cell 4, site 120 (In2Zn2)", "r²SCAN": 2.74, "HSE06": 2.68, "DD-PBE0": 3.01, "HISS": 3.23, "HSE06, relaxed": 2.7}, {"member": "cell 4, site 144 (Zn4)", "r²SCAN": 2.81, "HSE06": 2.96, "DD-PBE0": 3.28, "HISS": 3.6, "HSE06, relaxed": 2.98}, {"member": "cell 5, site 112 (InZn3)", "r²SCAN": 2.6, "HSE06": 2.71, "DD-PBE0": 3.02, "HISS": 3.31, "HSE06, relaxed": 2.71}, {"member": "cell 5, site 138 (In3Zn)", "r²SCAN": 2.26, "HSE06": 2.34, "DD-PBE0": 2.66, "HISS": 2.94, "HSE06, relaxed": 2.36}, {"member": "cell 5, site 72 (Zn4)", "r²SCAN": 3.09, "HSE06": 3.17, "DD-PBE0": 3.49, "HISS": 3.85, "HSE06, relaxed": 3.19}, {"member": "cell 6, site 104 (Zn4)", "note": "Its defect led to a lower form of the cell.", "r²SCAN": 2.98, "HSE06": 3.04, "DD-PBE0": 3.35, "HISS": 3.66, "HSE06, relaxed": 3.05}, {"member": "cell 6, site 146 (InZn3)", "r²SCAN": 2.88, "HSE06": 2.98, "DD-PBE0": 3.29, "HISS": 3.61, "HSE06, relaxed": 2.99}, {"member": "cell 6, site 74 (In2Zn2)", "r²SCAN": 3.21, "HSE06": 3.24, "DD-PBE0": 3.56, "HISS": 3.82, "HSE06, relaxed": 3.25}, {"member": "cell 7, site 129 (InZn3)", "r²SCAN": 2.86, "HSE06": 2.9, "DD-PBE0": 3.22, "HISS": 3.52, "HSE06, relaxed": 2.93}, {"member": "cell 7, site 131 (InZn3)", "r²SCAN": 2.29, "HSE06": 2.26, "DD-PBE0": 2.58, "HISS": 2.75, "HSE06, relaxed": 2.29}, {"member": "cell 7, site 83 (InZn3)", "r²SCAN": 2.6, "HSE06": 2.61, "DD-PBE0": 2.93, "HISS": 3.17, "HSE06, relaxed": 2.65}], "agreement": {"margin": 0.05, "all methods": {"on_each_member's_sign": {"agree": 21, "disagree": 0}, "on_each_pair's_order": {"agree": 175, "disagree": 5, "too_close_to_tell": 30}}, "HSE06 against r²SCAN": {"on_each_member's_sign": {"agree": 21, "disagree": 0}, "on_each_pair's_order": {"agree": 184, "disagree": 0, "too_close_to_tell": 26}, "mean_difference": 0.0419, "mean_absolute_difference_as_percent_of_the_mean_size": 2.0, "mean_absolute_difference_in_changes_between_members_as_percent_of_their_mean_size": 17.9}, "DD-PBE0 against r²SCAN": {"on_each_member's_sign": {"agree": 21, "disagree": 0}, "on_each_pair's_order": {"agree": 186, "disagree": 0, "too_close_to_tell": 24}, "mean_difference": 0.36, "mean_absolute_difference_as_percent_of_the_mean_size": 12.9, "mean_absolute_difference_in_changes_between_members_as_percent_of_their_mean_size": 17.3}, "HISS against r²SCAN": {"on_each_member's_sign": {"agree": 21, "disagree": 0}, "on_each_pair's_order": {"agree": 176, "disagree": 5, "too_close_to_tell": 29}, "mean_difference": 0.649, "mean_absolute_difference_as_percent_of_the_mean_size": 23.3, "mean_absolute_difference_in_changes_between_members_as_percent_of_their_mean_size": 32.2}, "HSE06, relaxed against r²SCAN": {"on_each_member's_sign": {"agree": 20, "disagree": 0}, "on_each_pair's_order": {"agree": 165, "disagree": 0, "too_close_to_tell": 25}, "mean_difference": 0.0605, "mean_absolute_difference_as_percent_of_the_mean_size": 2.4, "mean_absolute_difference_in_changes_between_members_as_percent_of_their_mean_size": 18.0}}}, {"quantity": "the formation energy at charge −1, in eV", "methods_and_checks": ["Plane-wave PAW DFT, in periodic amorphous cells of about 72 metal atoms that a learned potential quenched and r²SCAN relaxed. r²SCAN found the structures, and the hybrids are single points there. DD-PBE0 has 1/ε∞ of exact exchange, and HISS is a double range-separated hybrid. \"HSE06, relaxed\" is no single point, but has each structure converged again in HSE06. At each charge DFT relaxed starting structures about the site, and for a full shell that stayed there a learned potential proposed more. The lowest form at the site was taken, which needn't be the lowest in the cell. Where hops were searched, it then settled, step by step, into any lower minimum that it reaches with its electrons kept, either over less than 0.2 eV or, if that minimum is no hop away, by a way no higher than its lowest hop. Values are for the settled form unless they say otherwise. Only forms with the H on metal were searched, and a hydroxyl beside trapped electrons may lie lower. Further electrons count as the defect's if a metal within 4.2 Å of the H has a good share of them, so their trap may be a new bond beside it. Some starts at −1 moved metals or an O by 1 to 3 Å to make room for one, and how fast such a form arises is unknown. The learned potential followed up only the first round of those starts, and only where that gave a new or lower form. A formation energy has the Fermi level at the conduction edge, counts O from ½O₂ and H from ½H₂ at rest, and has Kumagai and Oba's correction for a charge's images. A level (q/q′) is the Fermi level at which those charges tie. Levels are counted from the same method's conduction edge in the perfect cell, with its atoms at rest, so a negative one is in the gap and a positive one in the band. A site that has no such form, as one that traps nothing, has no value. From each method's conduction edge, 29 levels lay on average 0.57 eV higher in r²SCAN than in the RPA with G₀W₀'s edge, and 0.40 higher in HSE06 (19 and 14% of G₀W₀'s gap). DD-PBE0's and HISS's differed from the RPA's by 2 and 5% of it (root mean squares), though their gaps are 17% wider. In a larger sample r²SCAN's offset from the RPA was about 60% greater in Ga₂O₃ than in In-rich films, and HSE06's 35% (from seven and eight levels), so both probably understate a fall in levels with Ga. Shallow forms may ionise in a larger cell, and are commonest in films with little Ga. We found no measured thermodynamic level or formation energy of this defect in an amorphous film, so those and their trends with composition are unchecked. In crystalline ZnO, r²SCAN makes H on an O site a shallow donor, as is observed. Five of hydrogen's harmonic wavenumbers in crystalline ZnO and In₂O₃ were 5.3% from measured ones in r²SCAN (root mean square, with the stretches' anharmonicity taken out), which just misses our bar of 5%. This defect's two were 8% low and 5% high. HSE06's gap of amorphous InGaZnO₄ is 21% under measured ones, and DD-PBE0's and HISS's are 8 to 9% over."], "members": [{"member": "cell 1, site 129 (In3Zn)", "note": "Its trapped form is shallow in r²SCAN.", "r²SCAN": 4.96, "HSE06": 4.55, "DD-PBE0": 4.26, "HISS": 4.64, "HSE06, relaxed": 4.51}, {"member": "cell 1, site 89 (InZn3)", "note": "Its trapped form is shallow in r²SCAN.", "r²SCAN": 4.49, "HSE06": 4.18, "DD-PBE0": 3.88, "HISS": 4.24, "HSE06, relaxed": 4.16}, {"member": "cell 1, site 94 (In2Zn)", "note": "Its trapped form is shallow in r²SCAN.", "r²SCAN": 5.31, "HSE06": 5.14, "DD-PBE0": 4.86, "HISS": 5.51, "HSE06, relaxed": 5.1}, {"member": "cell 2, site 113 (In2Zn2)", "note": "Its trapped form is shallow in r²SCAN.", "r²SCAN": 5.28, "HSE06": 5.04, "DD-PBE0": 4.75, "HISS": 5.23, "HSE06, relaxed": 5.0}, {"member": "cell 2, site 130 (InZn3)", "note": "Its trapped form is shallow in r²SCAN.", "r²SCAN": 5.11, "HSE06": 4.71, "DD-PBE0": 4.41, "HISS": 4.71, "HSE06, relaxed": 4.68}, {"member": "cell 2, site 141 (InZn3)", "note": "Its trapped form is shallow in r²SCAN.", "r²SCAN": 5.52, "HSE06": 5.18, "DD-PBE0": 4.89, "HISS": 5.2, "HSE06, relaxed": 5.13}, {"member": "cell 3, site 128 (InZn3)", "note": "Its trapped form is shallow in r²SCAN.", "r²SCAN": 5.26, "HSE06": 4.97, "DD-PBE0": 4.67, "HISS": 5.02, "HSE06, relaxed": 4.93}, {"member": "cell 3, site 134 (InZn3)", "note": "Its trapped form is shallow in r²SCAN.", "r²SCAN": 4.68, "HSE06": 4.29, "DD-PBE0": 4.0, "HISS": 4.4}, {"member": "cell 3, site 77 (In2Zn2)", "note": "Its trapped form is shallow in r²SCAN.", "r²SCAN": 5.32, "HSE06": 4.89, "DD-PBE0": 4.6, "HISS": 4.92, "HSE06, relaxed": 4.84}, {"member": "cell 4, site 100 (InZn3)", "note": "Its trapped form is shallow in r²SCAN.", "r²SCAN": 5.2, "HSE06": 4.86, "DD-PBE0": 4.55, "HISS": 4.88, "HSE06, relaxed": 4.83}, {"member": "cell 4, site 120 (In2Zn2)", "note": "Its trapped form is shallow in r²SCAN.", "r²SCAN": 5.09, "HSE06": 4.77, "DD-PBE0": 4.47, "HISS": 4.83, "HSE06, relaxed": 4.74}, {"member": "cell 4, site 144 (Zn4)", "note": "Its trapped form is shallow in r²SCAN.", "r²SCAN": 5.06, "HSE06": 4.8, "DD-PBE0": 4.5, "HISS": 4.79, "HSE06, relaxed": 4.76}, {"member": "cell 5, site 112 (InZn3)", "note": "Its trapped form is shallow in r²SCAN.", "r²SCAN": 4.82, "HSE06": 4.47, "DD-PBE0": 4.16, "HISS": 4.46, "HSE06, relaxed": 4.42}, {"member": "cell 5, site 138 (In3Zn)", "note": "Its trapped form is shallow in r²SCAN.", "r²SCAN": 4.35, "HSE06": 4.16, "DD-PBE0": 3.86, "HISS": 4.31, "HSE06, relaxed": 4.12}, {"member": "cell 5, site 72 (Zn4)", "note": "Its trapped form is shallow in r²SCAN.", "r²SCAN": 5.2, "HSE06": 4.87, "DD-PBE0": 4.56, "HISS": 4.81, "HSE06, relaxed": 4.84}, {"member": "cell 6, site 104 (Zn4)", "note": "Its defect led to a lower form of the cell. Its trapped form is shallow in r²SCAN.", "r²SCAN": 4.7, "HSE06": 4.49, "DD-PBE0": 4.19, "HISS": 4.6, "HSE06, relaxed": 4.45}, {"member": "cell 6, site 146 (InZn3)", "note": "Its trapped form is shallow in r²SCAN.", "r²SCAN": 4.72, "HSE06": 4.43, "DD-PBE0": 4.14, "HISS": 4.59, "HSE06, relaxed": 4.39}, {"member": "cell 6, site 74 (In2Zn2)", "note": "Its trapped form is shallow in r²SCAN.", "r²SCAN": 5.3, "HSE06": 4.94, "DD-PBE0": 4.63, "HISS": 4.89, "HSE06, relaxed": 4.89}, {"member": "cell 7, site 129 (InZn3)", "note": "Its trapped form is shallow in r²SCAN.", "r²SCAN": 6.1, "HSE06": 5.69, "DD-PBE0": 5.4, "HISS": 5.63, "HSE06, relaxed": 5.65}, {"member": "cell 7, site 131 (InZn3)", "note": "Its trapped form is shallow in r²SCAN.", "r²SCAN": 4.88, "HSE06": 4.58, "DD-PBE0": 4.29, "HISS": 4.71, "HSE06, relaxed": 4.52}, {"member": "cell 7, site 83 (InZn3)", "note": "Its trapped form is shallow in r²SCAN.", "r²SCAN": 5.21, "HSE06": 4.91, "DD-PBE0": 4.61, "HISS": 5.05, "HSE06, relaxed": 4.86}], "agreement": {"margin": 0.05, "all methods": {"on_each_member's_sign": {"agree": 21, "disagree": 0}, "on_each_pair's_order": {"agree": 171, "disagree": 8, "too_close_to_tell": 31}}, "HSE06 against r²SCAN": {"on_each_member's_sign": {"agree": 21, "disagree": 0}, "on_each_pair's_order": {"agree": 181, "disagree": 1, "too_close_to_tell": 28}, "mean_difference": -0.316, "mean_absolute_difference_as_percent_of_the_mean_size": 6.2, "mean_absolute_difference_in_changes_between_members_as_percent_of_their_mean_size": 19.9}, "DD-PBE0 against r²SCAN": {"on_each_member's_sign": {"agree": 21, "disagree": 0}, "on_each_pair's_order": {"agree": 180, "disagree": 1, "too_close_to_tell": 29}, "mean_difference": -0.613, "mean_absolute_difference_as_percent_of_the_mean_size": 12.1, "mean_absolute_difference_in_changes_between_members_as_percent_of_their_mean_size": 20.2}, "HISS against r²SCAN": {"on_each_member's_sign": {"agree": 21, "disagree": 0}, "on_each_pair's_order": {"agree": 174, "disagree": 8, "too_close_to_tell": 28}, "mean_difference": -0.245, "mean_absolute_difference_as_percent_of_the_mean_size": 5.2, "mean_absolute_difference_in_changes_between_members_as_percent_of_their_mean_size": 41.5}, "HSE06, relaxed against r²SCAN": {"on_each_member's_sign": {"agree": 20, "disagree": 0}, "on_each_pair's_order": {"agree": 162, "disagree": 1, "too_close_to_tell": 27}, "mean_difference": -0.353, "mean_absolute_difference_as_percent_of_the_mean_size": 6.9, "mean_absolute_difference_in_changes_between_members_as_percent_of_their_mean_size": 20.4}}}, {"quantity": "the energy of filling the same site's vacancy from H₂, from charge 0 to +1, for each H and with electrons at the conduction edge, in eV", "methods_and_checks": ["Plane-wave PAW DFT, in periodic amorphous cells of about 72 metal atoms that a learned potential quenched and r²SCAN relaxed. r²SCAN found the structures, and the hybrids are single points there. DD-PBE0 has 1/ε∞ of exact exchange, and HISS is a double range-separated hybrid. \"HSE06, relaxed\" is no single point, but has each structure converged again in HSE06. At each charge DFT relaxed starting structures about the site, and for a full shell that stayed there a learned potential proposed more. The lowest form at the site was taken, which needn't be the lowest in the cell. Where hops were searched, it then settled, step by step, into any lower minimum that it reaches with its electrons kept, either over less than 0.2 eV or, if that minimum is no hop away, by a way no higher than its lowest hop. Values are for the settled form unless they say otherwise. Only forms with the H on metal were searched, and a hydroxyl beside trapped electrons may lie lower. Further electrons count as the defect's if a metal within 4.2 Å of the H has a good share of them, so their trap may be a new bond beside it. Some starts at −1 moved metals or an O by 1 to 3 Å to make room for one, and how fast such a form arises is unknown. The learned potential followed up only the first round of those starts, and only where that gave a new or lower form. A formation energy has the Fermi level at the conduction edge, counts O from ½O₂ and H from ½H₂ at rest, and has Kumagai and Oba's correction for a charge's images. A level (q/q′) is the Fermi level at which those charges tie. Levels are counted from the same method's conduction edge in the perfect cell, with its atoms at rest, so a negative one is in the gap and a positive one in the band. A site that has no such form, as one that traps nothing, has no value. From each method's conduction edge, 29 levels lay on average 0.57 eV higher in r²SCAN than in the RPA with G₀W₀'s edge, and 0.40 higher in HSE06 (19 and 14% of G₀W₀'s gap). DD-PBE0's and HISS's differed from the RPA's by 2 and 5% of it (root mean squares), though their gaps are 17% wider. In a larger sample r²SCAN's offset from the RPA was about 60% greater in Ga₂O₃ than in In-rich films, and HSE06's 35% (from seven and eight levels), so both probably understate a fall in levels with Ga. Shallow forms may ionise in a larger cell, and are commonest in films with little Ga. We found no measured thermodynamic level or formation energy of this defect in an amorphous film, so those and their trends with composition are unchecked. In crystalline ZnO, r²SCAN makes H on an O site a shallow donor, as is observed. Five of hydrogen's harmonic wavenumbers in crystalline ZnO and In₂O₃ were 5.3% from measured ones in r²SCAN (root mean square, with the stretches' anharmonicity taken out), which just misses our bar of 5%. This defect's two were 8% low and 5% high. HSE06's gap of amorphous InGaZnO₄ is 21% under measured ones, and DD-PBE0's and HISS's are 8 to 9% over."], "members": [{"member": "cell 1, site 129 (In3Zn)", "note": "The bare vacancy is shallow in r²SCAN.", "r²SCAN": -0.87, "HSE06": -0.72, "DD-PBE0": -0.45, "HISS": -0.76, "HSE06, relaxed": -0.68}, {"member": "cell 1, site 89 (InZn3)", "r²SCAN": -0.59, "HSE06": -0.38, "DD-PBE0": -0.09, "HISS": -0.28}, {"member": "cell 1, site 94 (In2Zn)", "note": "The bare vacancy is shallow in r²SCAN.", "r²SCAN": -1.3, "DD-PBE0": -0.69, "HSE06, relaxed": -0.93}, {"member": "cell 2, site 113 (In2Zn2)", "note": "The bare vacancy is shallow in r²SCAN.", "HSE06": -0.62, "DD-PBE0": -0.33, "HISS": -0.51, "HSE06, relaxed": -0.6}, {"member": "cell 2, site 130 (InZn3)", "r²SCAN": -0.55, "HSE06": -0.33, "DD-PBE0": -0.04, "HISS": -0.25, "HSE06, relaxed": -0.31}, {"member": "cell 2, site 141 (InZn3)", "r²SCAN": -0.7, "HSE06": -0.47, "DD-PBE0": -0.17, "HISS": -0.24, "HSE06, relaxed": -0.47}, {"member": "cell 3, site 128 (InZn3)", "r²SCAN": -0.82, "HSE06": -0.59, "DD-PBE0": -0.29, "HISS": -0.4}, {"member": "cell 3, site 77 (In2Zn2)", "note": "The bare vacancy is shallow in r²SCAN.", "r²SCAN": -0.98, "HSE06": -0.79, "DD-PBE0": -0.5, "HISS": -0.72, "HSE06, relaxed": -0.75}, {"member": "cell 4, site 100 (InZn3)", "note": "The bare vacancy is shallow in r²SCAN.", "r²SCAN": -1.1, "HSE06": -0.88, "DD-PBE0": -0.59, "HISS": -0.79}, {"member": "cell 4, site 120 (In2Zn2)", "note": "The bare vacancy is shallow in r²SCAN.", "r²SCAN": -0.86, "HSE06": -0.65, "DD-PBE0": -0.37, "HISS": -0.57, "HSE06, relaxed": -0.63}, {"member": "cell 4, site 144 (Zn4)", "r²SCAN": -0.84, "HSE06": -0.57, "DD-PBE0": -0.28, "HISS": -0.35, "HSE06, relaxed": -0.55}, {"member": "cell 5, site 138 (In3Zn)", "note": "The bare vacancy is shallow in r²SCAN.", "r²SCAN": -0.46, "HSE06": -0.25, "DD-PBE0": 0.04, "HISS": -0.12, "HSE06, relaxed": -0.22}, {"member": "cell 5, site 72 (Zn4)", "r²SCAN": -0.99, "HSE06": -0.74, "DD-PBE0": -0.43, "HISS": -0.5, "HSE06, relaxed": -0.72}, {"member": "cell 6, site 146 (InZn3)", "r²SCAN": -1.02, "HSE06": -0.77, "DD-PBE0": -0.48, "HISS": -0.6, "HSE06, relaxed": -0.75}, {"member": "cell 6, site 74 (In2Zn2)", "note": "The bare vacancy is shallow in r²SCAN.", "r²SCAN": -0.77, "HSE06": -0.56, "DD-PBE0": -0.27, "HISS": -0.46, "HSE06, relaxed": -0.55}, {"member": "cell 7, site 131 (InZn3)", "note": "The bare vacancy is shallow in r²SCAN.", "r²SCAN": -0.95, "HSE06": -0.78, "DD-PBE0": -0.49, "HISS": -0.67, "HSE06, relaxed": -0.75}, {"member": "cell 7, site 83 (InZn3)", "note": "The bare vacancy is shallow in r²SCAN.", "HSE06": -0.95, "DD-PBE0": -0.66}]}, {"quantity": "the energy of filling the same site's vacancy from H₂, from charge +2 to +1, for each H and with electrons at the conduction edge, in eV", "methods_and_checks": ["Plane-wave PAW DFT, in periodic amorphous cells of about 72 metal atoms that a learned potential quenched and r²SCAN relaxed. r²SCAN found the structures, and the hybrids are single points there. DD-PBE0 has 1/ε∞ of exact exchange, and HISS is a double range-separated hybrid. \"HSE06, relaxed\" is no single point, but has each structure converged again in HSE06. At each charge DFT relaxed starting structures about the site, and for a full shell that stayed there a learned potential proposed more. The lowest form at the site was taken, which needn't be the lowest in the cell. Where hops were searched, it then settled, step by step, into any lower minimum that it reaches with its electrons kept, either over less than 0.2 eV or, if that minimum is no hop away, by a way no higher than its lowest hop. Values are for the settled form unless they say otherwise. Only forms with the H on metal were searched, and a hydroxyl beside trapped electrons may lie lower. Further electrons count as the defect's if a metal within 4.2 Å of the H has a good share of them, so their trap may be a new bond beside it. Some starts at −1 moved metals or an O by 1 to 3 Å to make room for one, and how fast such a form arises is unknown. The learned potential followed up only the first round of those starts, and only where that gave a new or lower form. A formation energy has the Fermi level at the conduction edge, counts O from ½O₂ and H from ½H₂ at rest, and has Kumagai and Oba's correction for a charge's images. A level (q/q′) is the Fermi level at which those charges tie. Levels are counted from the same method's conduction edge in the perfect cell, with its atoms at rest, so a negative one is in the gap and a positive one in the band. A site that has no such form, as one that traps nothing, has no value. From each method's conduction edge, 29 levels lay on average 0.57 eV higher in r²SCAN than in the RPA with G₀W₀'s edge, and 0.40 higher in HSE06 (19 and 14% of G₀W₀'s gap). DD-PBE0's and HISS's differed from the RPA's by 2 and 5% of it (root mean squares), though their gaps are 17% wider. In a larger sample r²SCAN's offset from the RPA was about 60% greater in Ga₂O₃ than in In-rich films, and HSE06's 35% (from seven and eight levels), so both probably understate a fall in levels with Ga. Shallow forms may ionise in a larger cell, and are commonest in films with little Ga. We found no measured thermodynamic level or formation energy of this defect in an amorphous film, so those and their trends with composition are unchecked. In crystalline ZnO, r²SCAN makes H on an O site a shallow donor, as is observed. Five of hydrogen's harmonic wavenumbers in crystalline ZnO and In₂O₃ were 5.3% from measured ones in r²SCAN (root mean square, with the stretches' anharmonicity taken out), which just misses our bar of 5%. This defect's two were 8% low and 5% high. HSE06's gap of amorphous InGaZnO₄ is 21% under measured ones, and DD-PBE0's and HISS's are 8 to 9% over."], "members": [{"member": "cell 1, site 129 (In3Zn)", "r²SCAN": 0.41, "HSE06": 0.2, "DD-PBE0": -0.12, "HISS": -0.31, "HSE06, relaxed": 0.18}, {"member": "cell 1, site 89 (InZn3)", "r²SCAN": -0.35, "HSE06": -0.66, "DD-PBE0": -0.98, "HISS": -1.28, "HSE06, relaxed": -0.68}, {"member": "cell 1, site 94 (In2Zn)", "r²SCAN": -0.43, "HSE06": -0.56, "DD-PBE0": -0.88, "HISS": -0.95, "HSE06, relaxed": -0.58}, {"member": "cell 2, site 113 (In2Zn2)", "r²SCAN": -0.18, "HSE06": -0.37, "DD-PBE0": -0.69, "HISS": -0.76, "HSE06, relaxed": -0.41}, {"member": "cell 2, site 130 (InZn3)", "r²SCAN": -0.53, "HSE06": -0.77, "HSE06, relaxed": -0.8}, {"member": "cell 2, site 141 (InZn3)", "HSE06": -1.42, "DD-PBE0": -1.74, "HISS": -1.94}, {"member": "cell 3, site 128 (InZn3)", "r²SCAN": -0.88, "HSE06": -1.11, "HISS": -1.68}, {"member": "cell 3, site 77 (In2Zn2)", "r²SCAN": -0.46, "HSE06": -0.66, "DD-PBE0": -0.99, "HSE06, relaxed": -0.66}, {"member": "cell 4, site 100 (InZn3)", "r²SCAN": -0.26, "HSE06": -0.41, "DD-PBE0": -0.73, "HSE06, relaxed": -0.43}, {"member": "cell 4, site 120 (In2Zn2)", "r²SCAN": -0.19, "HSE06": -0.39, "DD-PBE0": -0.71, "HISS": -0.82, "HSE06, relaxed": -0.38}, {"member": "cell 4, site 144 (Zn4)", "r²SCAN": -0.71, "HSE06": -0.83, "HISS": -1.18}, {"member": "cell 5, site 138 (In3Zn)", "r²SCAN": 0.5, "HSE06": 0.25, "DD-PBE0": -0.07, "HISS": -0.21, "HSE06, relaxed": 0.27}, {"member": "cell 5, site 72 (Zn4)", "r²SCAN": -0.52, "HSE06": -0.75, "DD-PBE0": -1.07, "HSE06, relaxed": -0.77}, {"member": "cell 6, site 146 (InZn3)", "r²SCAN": 0.09, "HSE06": -0.06, "DD-PBE0": -0.39, "HISS": -0.65, "HSE06, relaxed": -0.07}, {"member": "cell 6, site 74 (In2Zn2)", "r²SCAN": -0.03, "HSE06": -0.27, "DD-PBE0": -0.58, "HISS": -0.69, "HSE06, relaxed": -0.29}, {"member": "cell 7, site 131 (InZn3)", "r²SCAN": 0.1, "HSE06": -0.13, "DD-PBE0": -0.46, "HISS": -0.6, "HSE06, relaxed": -0.16}, {"member": "cell 7, site 83 (InZn3)", "r²SCAN": -0.17, "HSE06": -0.34, "DD-PBE0": -0.66, "HISS": -0.75, "HSE06, relaxed": -0.36}]}, {"quantity": "the barrier of the lowest hop found at charge +1 (H moves among the metals), in eV", "methods_and_checks": ["Plane-wave PAW DFT, in periodic amorphous cells of about 72 metal atoms that a learned potential quenched and r²SCAN relaxed. r²SCAN found the structures, and the hybrids are single points there. DD-PBE0 has 1/ε∞ of exact exchange, and HISS is a double range-separated hybrid. \"HSE06, relaxed\" is no single point, but has each structure converged again in HSE06. At each charge DFT relaxed starting structures about the site, and for a full shell that stayed there a learned potential proposed more. The lowest form at the site was taken, which needn't be the lowest in the cell. Where hops were searched, it then settled, step by step, into any lower minimum that it reaches with its electrons kept, either over less than 0.2 eV or, if that minimum is no hop away, by a way no higher than its lowest hop. Values are for the settled form unless they say otherwise. Only forms with the H on metal were searched, and a hydroxyl beside trapped electrons may lie lower. Further electrons count as the defect's if a metal within 4.2 Å of the H has a good share of them, so their trap may be a new bond beside it. Some starts at −1 moved metals or an O by 1 to 3 Å to make room for one, and how fast such a form arises is unknown. The learned potential followed up only the first round of those starts, and only where that gave a new or lower form. A hop moves an O or H by over 1.5 Å to another site, or changes what an H is bonded to. It keeps any trapped electrons at every minimum and saddle on its way, and in r²SCAN has a barrier back of at least 0.15 eV. Its barrier is r²SCAN's highest saddle over the start, with no zero-point energy or correction for images. Where it has several, those within 0.1 eV of that one were tested too, and some lower ones, as where its prefactor is large. Its rate adds the waiting time over any of them that lengthens the wait by a quarter or more in some method. An untested one may still be the slowest. A rate is along that one way, and counts no time in any minimum but the start. A hop's end may fall further. A single hop may be undone, so these aren't the activation energies of diffusion. A hop is a site's lowest of its sort in r²SCAN, even where the defect would sooner ionise. A site has no value where none of that sort was converged, and may have none where its search suggests a lower one, so those that have one needn't be typical. Nor has it one in a method in which the hop is shallow, with a filled level at its start or a counted saddle over the conduction edge or within 0.3 eV of it. Against the RPA at the same structures, 36 barriers of defects with H were on average 12% lower in r²SCAN, and 7 to 8% in HSE06 and DD-PBE0, while HISS's scattered by 12%. For 24 of bare vacancies, the root mean square difference was 5% in HSE06 and DD-PBE0, 10% in r²SCAN and 14% in HISS. Converged again in cells eight times as large, in r²SCAN at the lower cutoff, 61 barriers moved by 0.10 eV (root mean square; 12% of their mean), and most where the defect rearranges the film widely. Nine more had saddles whose filled level lay over r²SCAN's conduction edge or within 0.3 eV of it, and at least four of those ionised. Even with their electrons kept at the defect, the nine fell by 25% on average (17% in HSE06 at those structures), and two by over 75%. We found no measured barrier or rate that is known to be this defect's, so these values are unchecked. Models of films' anneals and transistors' drift that were built on like calculations have missed their tests against measurements."], "members": [{"member": "cell 1, site 129 (In3Zn)", "r²SCAN": 1.05, "HSE06": 0.99, "DD-PBE0": 0.99, "HISS": 0.95, "HSE06, relaxed": 0.98}, {"member": "cell 1, site 89 (InZn3)", "r²SCAN": 1.22, "HSE06": 1.25, "DD-PBE0": 1.25, "HISS": 1.22, "HSE06, relaxed": 1.25}, {"member": "cell 1, site 94 (In2Zn)", "note": "In r²SCAN it would probably ionise first.", "r²SCAN": 1.62, "HSE06": 1.69, "DD-PBE0": 1.7, "HISS": 1.87, "HSE06, relaxed": 1.68}, {"member": "cell 2, site 113 (In2Zn2)", "r²SCAN": 1.62, "HSE06": 1.7, "DD-PBE0": 1.7, "HISS": 1.91, "HSE06, relaxed": 1.73}, {"member": "cell 5, site 112 (InZn3)", "r²SCAN": 1.95, "HSE06": 2.28, "DD-PBE0": 2.29, "HISS": 2.7, "HSE06, relaxed": 2.27}, {"member": "cell 5, site 138 (In3Zn)", "r²SCAN": 1.1, "HSE06": 1.22, "DD-PBE0": 1.23, "HISS": 1.42, "HSE06, relaxed": 1.22}, {"member": "cell 6, site 104 (Zn4)", "note": "Its defect led to a lower form of the cell."}, {"member": "cell 6, site 146 (InZn3)", "r²SCAN": 0.55, "HSE06": 0.55, "DD-PBE0": 0.56, "HISS": 0.65, "HSE06, relaxed": 0.55}, {"member": "cell 6, site 74 (In2Zn2)", "note": "Its H ends on the same metals.", "r²SCAN": 0.52, "HSE06": 0.61, "DD-PBE0": 0.61, "HISS": 0.65, "HSE06, relaxed": 0.59}, {"member": "cell 7, site 129 (InZn3)", "note": "In r²SCAN it would probably ionise first.", "r²SCAN": 1.64, "HSE06": 1.7, "DD-PBE0": 1.71, "HISS": 1.82, "HSE06, relaxed": 1.7}, {"member": "cell 7, site 131 (InZn3)", "note": "In r²SCAN it would probably ionise first.", "r²SCAN": 1.81, "HSE06": 1.97, "DD-PBE0": 1.98, "HISS": 2.14, "HSE06, relaxed": 1.96}]}, {"quantity": "the barrier of the lowest hop found at charge +1 (from H on metal to a hydroxyl), in eV", "methods_and_checks": ["Plane-wave PAW DFT, in periodic amorphous cells of about 72 metal atoms that a learned potential quenched and r²SCAN relaxed. r²SCAN found the structures, and the hybrids are single points there. DD-PBE0 has 1/ε∞ of exact exchange, and HISS is a double range-separated hybrid. \"HSE06, relaxed\" is no single point, but has each structure converged again in HSE06. At each charge DFT relaxed starting structures about the site, and for a full shell that stayed there a learned potential proposed more. The lowest form at the site was taken, which needn't be the lowest in the cell. Where hops were searched, it then settled, step by step, into any lower minimum that it reaches with its electrons kept, either over less than 0.2 eV or, if that minimum is no hop away, by a way no higher than its lowest hop. Values are for the settled form unless they say otherwise. Only forms with the H on metal were searched, and a hydroxyl beside trapped electrons may lie lower. Further electrons count as the defect's if a metal within 4.2 Å of the H has a good share of them, so their trap may be a new bond beside it. Some starts at −1 moved metals or an O by 1 to 3 Å to make room for one, and how fast such a form arises is unknown. The learned potential followed up only the first round of those starts, and only where that gave a new or lower form. A hop moves an O or H by over 1.5 Å to another site, or changes what an H is bonded to. It keeps any trapped electrons at every minimum and saddle on its way, and in r²SCAN has a barrier back of at least 0.15 eV. Its barrier is r²SCAN's highest saddle over the start, with no zero-point energy or correction for images. Where it has several, those within 0.1 eV of that one were tested too, and some lower ones, as where its prefactor is large. Its rate adds the waiting time over any of them that lengthens the wait by a quarter or more in some method. An untested one may still be the slowest. A rate is along that one way, and counts no time in any minimum but the start. A hop's end may fall further. A single hop may be undone, so these aren't the activation energies of diffusion. A hop is a site's lowest of its sort in r²SCAN, even where the defect would sooner ionise. A site has no value where none of that sort was converged, and may have none where its search suggests a lower one, so those that have one needn't be typical. Nor has it one in a method in which the hop is shallow, with a filled level at its start or a counted saddle over the conduction edge or within 0.3 eV of it. Against the RPA at the same structures, 36 barriers of defects with H were on average 12% lower in r²SCAN, and 7 to 8% in HSE06 and DD-PBE0, while HISS's scattered by 12%. For 24 of bare vacancies, the root mean square difference was 5% in HSE06 and DD-PBE0, 10% in r²SCAN and 14% in HISS. Converged again in cells eight times as large, in r²SCAN at the lower cutoff, 61 barriers moved by 0.10 eV (root mean square; 12% of their mean), and most where the defect rearranges the film widely. Nine more had saddles whose filled level lay over r²SCAN's conduction edge or within 0.3 eV of it, and at least four of those ionised. Even with their electrons kept at the defect, the nine fell by 25% on average (17% in HSE06 at those structures), and two by over 75%. We found no measured barrier or rate that is known to be this defect's, so these values are unchecked. Models of films' anneals and transistors' drift that were built on like calculations have missed their tests against measurements."], "members": [{"member": "cell 1, site 129 (In3Zn)", "r²SCAN": 1.13, "HSE06": 1.21, "DD-PBE0": 1.23, "HISS": 1.58, "HSE06, relaxed": 1.22}, {"member": "cell 1, site 89 (InZn3)", "r²SCAN": 0.83, "HSE06": 0.9, "HISS": 1.12, "HSE06, relaxed": 0.9}, {"member": "cell 1, site 94 (In2Zn)", "note": "In r²SCAN it would probably ionise first.", "r²SCAN": 1.76, "HSE06": 1.74, "DD-PBE0": 1.76, "HISS": 1.9, "HSE06, relaxed": 1.72}, {"member": "cell 2, site 113 (In2Zn2)", "r²SCAN": 1.05, "HSE06": 1.05, "DD-PBE0": 1.06, "HISS": 1.24, "HSE06, relaxed": 1.05}, {"member": "cell 2, site 130 (InZn3)", "r²SCAN": 1.01, "HSE06": 1.08, "HISS": 1.35, "HSE06, relaxed": 1.07}, {"member": "cell 2, site 141 (InZn3)", "r²SCAN": 1.38, "HSE06": 1.49, "DD-PBE0": 1.5, "HISS": 1.73, "HSE06, relaxed": 1.49}, {"member": "cell 3, site 128 (InZn3)", "r²SCAN": 1.04, "DD-PBE0": 1.17, "HISS": 1.41}, {"member": "cell 3, site 134 (InZn3)", "r²SCAN": 0.87, "HSE06": 0.87, "DD-PBE0": 0.88, "HISS": 1.03, "HSE06, relaxed": 0.87}, {"member": "cell 3, site 77 (In2Zn2)", "r²SCAN": 0.93, "HSE06": 1.03, "DD-PBE0": 1.04, "HISS": 1.23, "HSE06, relaxed": 1.03}, {"member": "cell 4, site 100 (InZn3)", "note": "In r²SCAN it would probably ionise first.", "r²SCAN": 0.9, "HSE06": 0.98, "DD-PBE0": 0.99, "HISS": 1.18, "HSE06, relaxed": 0.98}, {"member": "cell 4, site 144 (Zn4)", "r²SCAN": 1.4, "HSE06": 1.54, "DD-PBE0": 1.55, "HISS": 1.83, "HSE06, relaxed": 1.53}, {"member": "cell 5, site 112 (InZn3)", "r²SCAN": 1.26, "HSE06": 1.35, "DD-PBE0": 1.37, "HISS": 1.62, "HSE06, relaxed": 1.35}, {"member": "cell 5, site 138 (In3Zn)", "r²SCAN": 0.55, "HSE06": 0.61, "DD-PBE0": 0.62, "HISS": 0.79, "HSE06, relaxed": 0.61}, {"member": "cell 5, site 72 (Zn4)", "r²SCAN": 1.27, "HSE06": 1.47, "DD-PBE0": 1.47, "HISS": 1.59, "HSE06, relaxed": 1.45}, {"member": "cell 6, site 104 (Zn4)", "note": "Its defect led to a lower form of the cell."}, {"member": "cell 6, site 146 (InZn3)", "r²SCAN": 1.02, "HSE06": 1.17, "DD-PBE0": 1.18, "HISS": 1.52, "HSE06, relaxed": 1.17}, {"member": "cell 6, site 74 (In2Zn2)", "r²SCAN": 1.31, "HSE06": 1.41, "DD-PBE0": 1.43, "HISS": 1.64, "HSE06, relaxed": 1.41}, {"member": "cell 7, site 129 (InZn3)", "note": "In r²SCAN it would probably ionise first.", "r²SCAN": 1.45, "HSE06": 1.56, "DD-PBE0": 1.58, "HISS": 1.74, "HSE06, relaxed": 1.56}, {"member": "cell 7, site 131 (InZn3)", "note": "In r²SCAN it would probably ionise first.", "r²SCAN": 1.41, "HSE06": 1.43, "HISS": 1.58, "HSE06, relaxed": 1.42}]}]}